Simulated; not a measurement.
{"formula": "La2Y3ScTe6", "space_group": "C2/m", "property": "plasma frequency and Fermi velocity", "method": {"name": "r²SCAN+rVV10", "program": "The DFT code and BoltzTraP2 26.3.1", "known_error": "In our tests on 28 metals, its plasma frequencies missed the measured ones by 13% in the median and were mostly too high, most of all in the magnets Fe and FeSn, at 1.7 and 2.6 times the measured."}, "notes": ["BoltzTraP2 interpolated the bands from 4057 irreducible k-points. The sums over the Fermi surface are at 300 K, without spin–orbit coupling. The plasma frequency is Drude's, unscreened. All electrons are taken to have one mean free path λ, which isn't calculated. Correlations that make electrons heavier are left out."], "structure": {"cell": {"a": 19.134, "b": 4.374, "c": 8.812, "beta": 103.27}, "sites": [["La", "4i", 0.3327, 0, 0.1656], ["Y", "2a", 0, 0, 0], ["Y", "4i", 0.3263, 0, 0.6635], ["Sc", "2c", 0, 0, 0.5], ["Te", "4i", 0.16, 0, 0.5685], ["Te", "4i", 0.162, 0, 0.0933], ["Te", "4i", 0.494, 0, 0.7373]], "relaxed_in": "r²SCAN+rVV10", "starting_structure": "a calculated one from the Alexandria database"}, "values": {"plasma_frequency_eV": 4.09, "rms_fermi_velocity_1e5_m_per_s": 5.38, "resistivity_times_mean_free_path_1e-16_ohm_m2": 16.9, "lowest_plasma_frequency_eV": 3.83, "highest_plasma_frequency_eV": 4.24, "resistivity_times_mean_free_path_along_best_axis_1e-16_ohm_m2": 16.1, "resistivity_times_mean_free_path_along_worst_axis_1e-16_ohm_m2": 18.0}, "ground_state": {"method": "r²SCAN+rVV10", "program": "dft", "energy_above_hull_meV_per_atom": 46, "magnetic_order": "none"}, "notes_on_the_results": {"notes": ["The plasma frequency is 4.24 eV at 6° from the normal to the ab plane, 4.19 along b and 3.83 at 6° from a, with a root mean square of 4.09. On their own k-mesh, these sums have 0.66 states per eV and atom at the Fermi level.", "The resistivity times λ is 16.1 × 10⁻¹⁶ Ω m² at 6° from the normal to the ab plane, 16.6 along b and 18.0 at 6° from a, with a harmonic mean of 16.9."]}, "run_times": {"this_property": ["r²SCAN+rVV10 single point with band energies, 11 runs (12 atoms, 144 k-points): from 17 s (bands at 69 k-points) to 86 s (bands at 1,352 k-points) on 16 vCPUs (AMD EPYC), summing to 9.1 min.", "BoltzTraP2, band interpolation and Boltzmann transport, 4 runs (12 atoms, 9 bands): from 4 s (69 irreducible k-points) to 10 s (1,171 irreducible k-points) on 4 vCPUs (AMD EPYC), summing to 24 s.", "BoltzTraP2, band interpolation and Boltzmann transport (12 atoms, 9 bands, 4,057 irreducible k-points): 54 s on 32 vCPUs (AMD EPYC).", "Together these used 2.9 vCPU-hours."]}}